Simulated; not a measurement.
{"material": "Ti₂Ga on Ge(001)", "family": "metallic compounds on silicon and germanium", "design": {"semiconductor": "Ge", "face": "(001)", "contact": "Ti2Ga"}, "name": "Ti₂Ga on Ge(001)", "semiconductor": "Ge", "semiconductor_face": "(001)", "contact": "Ti2Ga", "contact_structure": "relaxed from COD 1522382", "contact_space_group": "P6_3/mmc", "spin": "none, so any magnetic order is left out", "terminating_element": null, "segregated_element": null, "method": "Periodic cells of alternating semiconductor and contact, each with two interfaces and its own orientation of the contact, which takes the strain. The learned potential PET-MAD chose each cell's endings and arrangement. Our DFT code then relaxed all but the semiconductor's middle in r²SCAN (PAW, 480 eV). A barrier joins r²SCAN's Fermi level to the bulk's HSE06 band edges through the electrostatic potential in that middle, with spin–orbit coupling in the valence edge. It and the interface energy are means of the cell's two interfaces. The interface energy is against the bulk semiconductor and the strained contact, whose strain energy is the learned potential's, at the chemical potentials given, which are in the middle of any range that is left free, and against the pure element for any added atoms. That with no reservoir has each cell at the potentials that favour it least, of those that the two crystals allow. A relaxation has settled once its forces are under 0.12 eV/Å and the next step promises under 0.03 eV, or once they are under 0.35 eV/Å and two steps have gained under 0.03 eV.", "check_against_measurements": {"summary": "This method failed its comparison with measurements on such contacts. Against published barriers of 12 compound contacts on Si and Ge, half of them sputtered nitrides and most with one reading, it was 0.30 eV off (root mean square). The difference between two contacts was 0.36 eV off, which is worse than the 0.26 eV of predicting none, and had the right sign in only 7 of 18 pairs that differ by 0.2 eV or more. Three of the nitrides, including the worst miss, had an amorphous layer at the interface, which the calculation lacks, but it fails without them too. SiGe and interface energies are unchecked. So these values are this method's, and aren't known to be a real contact's.", "properties": {}}, "known_limit": "In the comparison with measurements, six of the seven contacts on Ge whose electron barriers were calculated under 0.35 eV measure 0.49 to 0.60 eV. So a low calculated electron barrier on Ge, or a high one for holes, is probably not a real contact's.", "notes": ["every interface is clean and at 0 K; the search lets the outer 3 to 4 Å of each crystal mix, which for a reactive metal can take up most or all of the contact, as that may be only 11 Å thick", "the search is short and can miss the lowest arrangement, and the barriers have no image lowering or band bending", "the k-mesh is shifted to leave out the zone's centre, so states at a band's very edge aren't sampled; a negative barrier means that the Fermi level lies in the band, and its size is rough", "VASP supplied the band edges' small steps from the k-mesh to the true extrema, and the spin–orbit shift"], "caution": "Some of these results are doubtful; see the notes after them.", "electron_barrier_eV": 0.44, "hole_barrier_eV": 0.21, "hse06_band_gap_eV": 0.65, "interface_energy_J_per_m2": 0.39, "interface_energy_with_no_reservoir_J_per_m2": 0.7, "values_are": "means over the cells", "cells_without_a_result": 0, "barrier_standard_error_eV": 0.07, "barrier_standard_error_is": "from the 0.14 eV by which such a contact's cells usually scatter", "chemical_potentials_against_the_elements_eV": {"Ge": 0.0, "Ti": -0.35, "Ga": -0.69}, "cells": [{"contact_face": "(10-10)", "contact_strains_percent": [3.4, -4.9], "area_angstrom2": 96.6, "formula": "Ga24Ge97Ti59", "electron_barrier_eV": 0.49, "hole_barrier_eV": 0.16, "interface_energy_J_per_m2": 0.43, "depth_of_the_deepest_atom_whose_bonding_differs_from_the_bulks_angstrom": 4.1, "k_mesh": [4, 4, 1], "largest_force_eV_per_angstrom": 0.091, "relaxation_settled": true, "thickest_mixed_layer_angstrom": 1.9, "contact_atoms": 83, "contact_atoms_over_3.6_angstrom_from_the_semiconductors": 44, "structure_from_the_learned_potential": {"lattice_angstrom": [[4.013, 8.027, 0.0], [-8.027, 8.027, 0.0], [-0.942, 1.397, 36.019]], "species": ["Ga", "Ti", "Ti", "Ga", "Ga", "Ga", "Ti", "Ti", "Ga", "Ti", "Ti", "Ga", "Ti", "Ti", "Ga", "Ga", "Ge", "Ti", "Ti", "Ti", "Ti", "Ti", "Ti", "Ti", "Ge", "Ge", "Ge", "Ge", "Ge", "Ti", "Ti", "Ge", "Ge", "Ge", "Ge", "Ge", "Ge", "Ge", "Ge", "Ge", "Ge", "Ge", "Ge", "Ge", "Ge", "Ge", "Ge", "Ge", "Ge", "Ge", "Ge", "Ge", "Ge", "Ge", "Ge", "Ge", "Ge", "Ge", "Ge", "Ge", "Ge", "Ge", "Ge", "Ge", "Ge", "Ge", "Ge", "Ge", "Ge", "Ge", "Ge", "Ge", "Ge", "Ge", "Ge", "Ge", "Ge", "Ge", "Ge", "Ge", "Ge", "Ge", "Ge", "Ge", "Ge", "Ge", "Ge", "Ge", "Ge", "Ge", "Ge", "Ge", "Ge", "Ge", "Ge", "Ge", "Ge", "Ge", "Ge", "Ge", "Ge", "Ge", "Ge", "Ge", "Ge", "Ge", "Ge", "Ge", "Ge", "Ge", "Ge", "Ge", "Ge", "Ge", "Ge", "Ge", "Ti", "Ti", "Ge", "Ge", "Ge", "Ti", "Ge", "Ge", "Ti", "Ti", "Ti", "Ti", "Ti", "Ti", "Ti", "Ge", "Ga", "Ga", "Ti", "Ti", "Ti", "Ti", "Ga", "Ga", "Ti", "Ga", "Ga", "Ti", "Ti", "Ga", "Ti", "Ga", "Ti", "Ti", "Ti", "Ti", "Ti", "Ti", "Ti", "Ti", "Ti", "Ti", "Ti", "Ti", "Ga", "Ga", "Ga", "Ga", "Ga", "Ga", "Ga", "Ga", "Ti", "Ti", "Ti", "Ti", "Ti", "Ti", "Ti", "Ti", "Ti", "Ti", "Ti", "Ti"], "cartesian_positions_angstrom": [[-5.086, 5.386, -15.512], [-5.682, 10.314, -15.452], [-3.64, 14.406, -15.424], [1.868, 7.348, -15.393], [-0.15, 3.358, -15.345], [-3.115, 9.442, -15.328], [-0.626, 8.322, -15.257], [-2.593, 4.463, -15.252], [-4.86, 12.378, -14.309], [-1.116, 1.282, -14.126], [-4.188, 7.419, -14.14], [0.391, 10.422, -14.06], [0.751, 5.441, -14.075], [-2.291, 11.572, -14.05], [-6.637, 8.44, -14.035], [-1.698, 6.433, -13.795], [-2.315, 14.031, -13.113], [1.17, 2.849, -12.713], [-1.788, 9.19, -12.673], [-4.379, 9.895, -12.688], [-3.983, 4.966, -12.643], [3.214, 6.649, -12.594], [-1.5, 3.574, -12.546], [0.741, 8.111, -12.453], [-4.745, 12.239, -11.802], [-3.558, 7.537, -11.717], [-0.545, 1.093, -11.61], [0.403, 5.387, -11.559], [-0.0, 10.656, -11.47], [-6.154, 7.864, -11.334], [-2.222, 12.163, -11.259], [-1.196, 7.501, -10.644], [-2.236, 5.265, -10.563], [-2.926, 9.978, -10.075], [-5.526, 10.091, -10.046], [2.22, 6.126, -10.047], [-4.766, 5.949, -9.986], [1.856, 9.933, -9.92], [-6.048, 7.923, -8.671], [-2.0, 12.03, -8.626], [-5.886, 12.094, -8.605], [-1.97, 3.922, -8.529], [1.897, 7.98, -8.457], [-2.04, 8.282, -8.457], [0.087, 4.014, -7.186], [3.997, 8.026, -7.152], [-0.003, 11.996, -7.146], [-4.09, 7.965, -7.143], [-3.955, 12.073, -7.092], [-0.058, 8.104, -7.01], [0.014, 2.016, -5.713], [-0.012, 6.013, -5.702], [0.007, 10.085, -5.622], [-4.022, 5.976, -5.702], [-4.013, 10.015, -5.71], [-4.008, 14.073, -5.676], [-6.02, 6.02, -4.257], [-6.02, 10.033, -4.257], [2.007, 6.02, -4.257], [-2.007, 2.007, -4.257], [-2.007, 6.02, -4.257], [-2.007, 10.033, -4.257], [-6.02, 8.027, -2.838], [-6.02, 12.04, -2.838], [2.007, 8.027, -2.838], [-2.007, 4.013, -2.838], [-2.007, 8.027, -2.838], [-2.007, 12.04, -2.838], [-4.013, 4.013, -1.419], [-4.013, 8.027, -1.419], [-4.013, 12.04, -1.419], [-8.027, 8.027, -1.419], [0.0, 4.013, -1.419], [0.0, 8.027, -1.419], [-4.013, 6.02, 0.0], [-4.013, 10.033, 0.0], [-4.013, 14.047, 0.0], [0.0, 2.007, 0.0], [0.0, 6.02, 0.0], [0.0, 10.033, 0.0], [-2.007, 2.007, 1.419], [-2.007, 6.02, 1.419], [-2.007, 10.033, 1.419], [-6.02, 6.02, 1.419], [-6.02, 10.033, 1.419], [2.007, 6.02, 1.419], [-2.007, 4.013, 2.838], [-2.007, 8.027, 2.838], [-2.007, 12.04, 2.838], [-6.02, 8.027, 2.838], [-6.02, 12.04, 2.838], [2.007, 8.027, 2.838], [-8.027, 8.027, 4.257], [0.0, 4.013, 4.257], [0.0, 8.027, 4.257], [-4.013, 4.013, 4.257], [-4.013, 8.027, 4.257], [-4.013, 12.04, 4.257], [-0.046, 1.987, 5.775], [-0.074, 5.996, 5.654], [-0.061, 10.054, 5.73], [-3.962, 5.991, 5.791], [-4.023, 10.051, 5.586], [-3.906, 14.063, 5.64], [2.044, 5.774, 6.839], [-5.946, 10.057, 7.062], [-2.134, 10.206, 7.12], [-1.95, 5.887, 7.281], [1.893, 9.77, 7.218], [-6.007, 6.108, 7.243], [1.678, 7.531, 8.327], [-2.529, 8.115, 8.414], [-5.508, 12.03, 8.424], [-5.331, 8.277, 8.559], [-2.841, 12.117, 8.76], [-2.15, 3.083, 9.243], [-1.548, 5.452, 9.852], [-6.358, 6.429, 9.916], [-1.417, 9.847, 10.154], [-4.093, 5.303, 10.194], [3.406, 7.683, 10.173], [0.931, 8.827, 10.259], [0.834, 3.951, 10.257], [-3.979, 10.402, 10.688], [-3.735, 7.871, 10.708], [-4.567, 12.962, 11.112], [-6.351, 9.238, 11.24], [1.126, 6.285, 11.478], [-0.876, 2.22, 11.478], [-2.049, 12.117, 11.464], [0.585, 11.221, 11.545], [-1.258, 7.314, 11.578], [-6.079, 6.746, 12.561], [-1.12, 4.729, 12.668], [-3.541, 5.851, 12.708], [-1.632, 9.637, 12.777], [3.459, 7.674, 12.706], [1.39, 3.731, 12.772], [1.026, 8.812, 12.896], [-4.115, 10.867, 13.052], [-5.145, 8.694, 13.983], [-0.621, 11.798, 14.032], [0.397, 1.701, 14.028], [-0.157, 6.775, 14.083], [-3.093, 12.913, 14.111], [2.367, 5.756, 14.071], [-2.069, 2.819, 14.115], [-2.664, 7.774, 14.278], [-5.368, 11.269, 15.418], [-7.384, 7.277, 15.372], [-0.345, 9.291, 15.393], [-2.364, 5.274, 15.389], [0.149, 4.261, 15.373], [2.154, 8.279, 15.398], [-2.845, 10.303, 15.414], [-4.844, 6.264, 15.369], [0.409, 1.745, 16.651], [2.414, 5.768, 16.677], [-2.592, 7.766, 16.81], [-0.591, 11.807, 16.697], [-5.09, 8.784, 16.649], [-3.114, 12.781, 16.725], [-0.096, 6.771, 16.702], [-2.101, 2.766, 16.718], [1.394, 3.758, 17.969], [3.414, 7.779, 17.982], [-1.588, 9.815, 18.08], [-3.625, 5.757, 18.092], [-4.127, 10.779, 18.051], [-6.113, 6.784, 17.961], [0.904, 8.784, 18.022], [-1.114, 4.772, 18.044], [-4.358, 13.313, 19.318], [-6.369, 9.271, 19.263], [-3.37, 3.273, 19.354], [-1.332, 7.272, 19.352], [1.131, 6.252, 19.263], [-0.856, 2.247, 19.312], [-1.852, 12.279, 19.401], [-3.845, 8.31, 19.336]]}, "structure_relaxed_in_r2scan": {"lattice_angstrom": [[4.013, 8.027, 0.0], [-8.027, 8.027, 0.0], [-0.92, 1.387, 35.97]], "species": ["Ga", "Ti", "Ti", "Ga", "Ga", "Ga", "Ti", "Ti", "Ga", "Ti", "Ti", "Ga", "Ti", "Ti", "Ga", "Ga", "Ge", "Ti", "Ti", "Ti", "Ti", "Ti", "Ti", "Ti", "Ge", "Ge", "Ge", "Ge", "Ge", "Ti", "Ti", "Ge", "Ge", "Ge", "Ge", "Ge", "Ge", "Ge", "Ge", "Ge", "Ge", "Ge", "Ge", "Ge", "Ge", "Ge", "Ge", "Ge", "Ge", "Ge", "Ge", "Ge", "Ge", "Ge", "Ge", "Ge", "Ge", "Ge", "Ge", "Ge", "Ge", "Ge", "Ge", "Ge", "Ge", "Ge", "Ge", "Ge", "Ge", "Ge", "Ge", "Ge", "Ge", "Ge", "Ge", "Ge", "Ge", "Ge", "Ge", "Ge", "Ge", "Ge", "Ge", "Ge", "Ge", "Ge", "Ge", "Ge", "Ge", "Ge", "Ge", "Ge", "Ge", "Ge", "Ge", "Ge", "Ge", "Ge", "Ge", "Ge", "Ge", "Ge", "Ge", "Ge", "Ge", "Ge", "Ge", "Ge", "Ge", "Ge", "Ge", "Ge", "Ge", "Ge", "Ge", "Ge", "Ti", "Ti", "Ge", "Ge", "Ge", "Ti", "Ge", "Ge", "Ti", "Ti", "Ti", "Ti", "Ti", "Ti", "Ti", "Ge", "Ga", "Ga", "Ti", "Ti", "Ti", "Ti", "Ga", "Ga", "Ti", "Ga", "Ga", "Ti", "Ti", "Ga", "Ti", "Ga", "Ti", "Ti", "Ti", "Ti", "Ti", "Ti", "Ti", "Ti", "Ti", "Ti", "Ti", "Ti", "Ga", "Ga", "Ga", "Ga", "Ga", "Ga", "Ga", "Ga", "Ti", "Ti", "Ti", "Ti", "Ti", "Ti", "Ti", "Ti", "Ti", "Ti", "Ti", "Ti"], "cartesian_positions_angstrom": [[-5.106, 5.389, -15.468], [-5.675, 10.333, -15.423], [-3.654, 14.409, -15.379], [1.85, 7.352, -15.377], [-0.173, 3.367, -15.332], [-3.127, 9.439, -15.329], [-0.613, 8.37, -15.23], [-2.609, 4.47, -15.224], [-4.916, 12.415, -14.316], [-1.141, 1.288, -14.116], [-4.199, 7.437, -14.083], [0.362, 10.463, -14.014], [0.714, 5.444, -14.08], [-2.389, 11.578, -14.013], [-6.655, 8.453, -14.042], [-1.7, 6.46, -13.804], [-2.301, 14.02, -13.11], [1.166, 2.848, -12.709], [-1.804, 9.201, -12.673], [-4.389, 9.911, -12.662], [-3.958, 4.988, -12.606], [3.231, 6.655, -12.583], [-1.499, 3.579, -12.555], [0.697, 8.129, -12.452], [-4.707, 12.25, -11.839], [-3.537, 7.541, -11.68], [-0.56, 1.091, -11.593], [0.36, 5.423, -11.582], [-0.008, 10.639, -11.422], [-6.149, 7.846, -11.344], [-2.216, 12.141, -11.25], [-1.16, 7.496, -10.599], [-2.234, 5.24, -10.539], [-2.95, 10.028, -10.061], [-5.624, 10.098, -10.108], [2.208, 6.078, -10.034], [-4.831, 5.951, -9.917], [1.844, 9.908, -9.895], [-6.041, 7.935, -8.652], [-1.968, 12.008, -8.593], [-5.898, 12.069, -8.589], [-1.958, 3.904, -8.513], [1.89, 7.951, -8.451], [-2.03, 8.321, -8.45], [0.088, 4.003, -7.162], [3.988, 8.016, -7.143], [0.019, 11.984, -7.122], [-4.082, 7.979, -7.146], [-3.953, 12.065, -7.089], [-0.054, 8.088, -6.995], [0.012, 2.001, -5.703], [-0.014, 6.005, -5.691], [0.012, 10.066, -5.612], [-4.021, 5.99, -5.697], [-4.004, 10.013, -5.7], [-4.007, 14.064, -5.672], [-6.02, 6.02, -4.257], [-6.02, 10.033, -4.257], [2.007, 6.02, -4.257], [-2.007, 2.007, -4.257], [-2.007, 6.02, -4.257], [-2.007, 10.033, -4.257], [-6.02, 8.027, -2.838], [-6.02, 12.04, -2.838], [2.007, 8.027, -2.838], [-2.007, 4.013, -2.838], [-2.007, 8.027, -2.838], [-2.007, 12.04, -2.838], [-4.013, 4.013, -1.419], [-4.013, 8.027, -1.419], [-4.013, 12.04, -1.419], [-8.027, 8.027, -1.419], [0.0, 4.013, -1.419], [0.0, 8.027, -1.419], [-4.013, 6.02, 0.0], [-4.013, 10.033, 0.0], [-4.013, 14.047, 0.0], [0.0, 2.007, 0.0], [0.0, 6.02, 0.0], [0.0, 10.033, 0.0], [-2.007, 2.007, 1.419], [-2.007, 6.02, 1.419], [-2.007, 10.033, 1.419], [-6.02, 6.02, 1.419], [-6.02, 10.033, 1.419], [2.007, 6.02, 1.419], [-2.007, 4.013, 2.838], [-2.007, 8.027, 2.838], [-2.007, 12.04, 2.838], [-6.02, 8.027, 2.838], [-6.02, 12.04, 2.838], [2.007, 8.027, 2.838], [-8.027, 8.027, 4.257], [0.0, 4.013, 4.257], [0.0, 8.027, 4.257], [-4.013, 4.013, 4.257], [-4.013, 8.027, 4.257], [-4.013, 12.04, 4.257], [-0.052, 1.973, 5.772], [-0.066, 5.998, 5.647], [-0.063, 10.055, 5.738], [-3.969, 6.001, 5.788], [-4.033, 10.048, 5.569], [-3.896, 14.067, 5.628], [2.061, 5.749, 6.817], [-5.949, 10.028, 7.038], [-2.16, 10.201, 7.101], [-1.938, 5.933, 7.269], [1.892, 9.77, 7.235], [-6.02, 6.103, 7.23], [1.694, 7.48, 8.33], [-2.511, 8.152, 8.454], [-5.508, 11.99, 8.392], [-5.358, 8.283, 8.588], [-2.87, 12.128, 8.764], [-2.122, 3.121, 9.254], [-1.597, 5.514, 9.844], [-6.385, 6.454, 9.915], [-1.386, 9.856, 10.166], [-4.127, 5.308, 10.222], [3.424, 7.742, 10.134], [0.949, 8.849, 10.197], [0.797, 3.947, 10.218], [-4.074, 10.382, 10.714], [-3.793, 7.856, 10.701], [-4.588, 12.95, 11.045], [-6.41, 9.245, 11.322], [1.109, 6.285, 11.479], [-0.863, 2.22, 11.536], [-2.088, 12.067, 11.45], [0.596, 11.239, 11.558], [-1.253, 7.362, 11.567], [-6.005, 6.731, 12.546], [-1.09, 4.72, 12.681], [-3.474, 5.854, 12.741], [-1.617, 9.662, 12.793], [3.527, 7.659, 12.669], [1.431, 3.73, 12.751], [1.045, 8.8, 12.876], [-4.09, 10.876, 13.069], [-5.116, 8.696, 13.969], [-0.612, 11.812, 14.039], [0.422, 1.697, 14.032], [-0.164, 6.783, 14.056], [-3.084, 12.929, 14.079], [2.384, 5.77, 14.059], [-2.076, 2.812, 14.109], [-2.641, 7.794, 14.293], [-5.359, 11.277, 15.415], [-7.38, 7.259, 15.362], [-0.32, 9.297, 15.398], [-2.352, 5.275, 15.383], [0.161, 4.261, 15.358], [2.179, 8.283, 15.402], [-2.827, 10.309, 15.42], [-4.836, 6.279, 15.364], [0.408, 1.752, 16.646], [2.422, 5.774, 16.668], [-2.58, 7.783, 16.823], [-0.584, 11.807, 16.684], [-5.089, 8.785, 16.639], [-3.104, 12.781, 16.705], [-0.091, 6.775, 16.677], [-2.094, 2.771, 16.715], [1.406, 3.759, 17.953], [3.422, 7.782, 17.976], [-1.574, 9.827, 18.075], [-3.616, 5.756, 18.076], [-4.111, 10.776, 18.027], [-6.108, 6.787, 17.952], [0.908, 8.788, 17.999], [-1.098, 4.774, 18.021], [-4.345, 13.322, 19.286], [-6.348, 9.287, 19.262], [-3.361, 3.276, 19.346], [-1.319, 7.278, 19.318], [1.124, 6.256, 19.217], [-0.833, 2.248, 19.296], [-1.857, 12.288, 19.393], [-3.849, 8.308, 19.329]]}}, {"contact_face": "(10-10)", "contact_strains_percent": [4.0, -5.5], "area_angstrom2": 96.6, "formula": "Ga26Ge99Ti62", "electron_barrier_eV": 0.4, "hole_barrier_eV": 0.25, "interface_energy_J_per_m2": 0.55, "rough_electron_barriers_at_the_semiconductors_upper_and_lower_faces_from_the_field_in_its_middle_eV": [0.32, 0.49], "depth_of_the_deepest_atom_whose_bonding_differs_from_the_bulks_angstrom": 4.3, "k_mesh": [6, 2, 1], "largest_force_eV_per_angstrom": 0.062, "relaxation_settled": true, "thickest_mixed_layer_angstrom": 2.5, "contact_atoms": 88, "contact_atoms_over_3.6_angstrom_from_the_semiconductors": 50, "structure_from_the_learned_potential": {"lattice_angstrom": [[4.013, 4.013, 0.0], [-12.04, 12.04, 0.0], [-0.565, -1.668, 37.31]], "species": ["Ga", "Ga", "Ga", "Ti", "Ti", "Ga", "Ti", "Ti", "Ti", "Ti", "Ga", "Ga", "Ga", "Ti", "Ti", "Ga", "Ti", "Ti", "Ti", "Ti", "Ti", "Ti", "Ti", "Ge", "Ge", "Ge", "Ge", "Ge", "Ge", "Ge", "Ti", "Ge", "Ge", "Ti", "Ge", "Ti", "Ge", "Ge", "Ge", "Ge", "Ge", "Ge", "Ge", "Ge", "Ge", "Ge", "Ge", "Ge", "Ge", "Ge", "Ge", "Ge", "Ge", "Ge", "Ge", "Ge", "Ge", "Ge", "Ge", "Ge", "Ge", "Ge", "Ge", "Ge", "Ge", "Ge", "Ge", "Ge", "Ge", "Ge", "Ge", "Ge", "Ge", "Ge", "Ge", "Ge", "Ge", "Ge", "Ge", "Ge", "Ge", "Ge", "Ge", "Ge", "Ge", "Ge", "Ge", "Ge", "Ge", "Ge", "Ge", "Ge", "Ge", "Ge", "Ge", "Ge", "Ge", "Ge", "Ge", "Ge", "Ge", "Ge", "Ge", "Ge", "Ge", "Ge", "Ge", "Ge", "Ge", "Ge", "Ge", "Ge", "Ge", "Ge", "Ge", "Ti", "Ge", "Ge", "Ge", "Ge", "Ti", "Ge", "Ge", "Ti", "Ti", "Ga", "Ge", "Ge", "Ga", "Ge", "Ge", "Ti", "Ti", "Ti", "Ti", "Ti", "Ti", "Ti", "Ti", "Ga", "Ga", "Ti", "Ti", "Ga", "Ga", "Ti", "Ti", "Ti", "Ti", "Ti", "Ti", "Ga", "Ga", "Ga", "Ga", "Ti", "Ti", "Ti", "Ti", "Ti", "Ti", "Ti", "Ti", "Ga", "Ga", "Ga", "Ga", "Ti", "Ti", "Ti", "Ti", "Ti", "Ti", "Ti", "Ti", "Ga", "Ga", "Ga", "Ga", "Ti", "Ti", "Ti", "Ti", "Ti", "Ti", "Ti", "Ti"], "cartesian_positions_angstrom": [[0.83, 3.242, -14.919], [-8.057, 12.227, -14.723], [-5.04, 9.164, -14.67], [2.831, 5.243, -14.766], [-6.096, 14.195, -14.637], [-2.244, 6.514, -14.51], [-0.224, 8.383, -14.516], [-3.172, 11.237, -14.368], [-0.446, 4.874, -13.501], [-9.548, 13.984, -13.569], [-7.612, 15.869, -13.45], [-4.666, 6.874, -13.208], [1.495, 6.841, -13.379], [-6.451, 10.852, -13.204], [-2.695, 8.901, -13.001], [-4.584, 12.964, -13.017], [-9.196, 11.514, -12.211], [0.027, 2.295, -12.216], [-2.895, 5.241, -11.983], [-7.231, 13.539, -11.935], [-0.75, 7.135, -11.822], [-6.198, 8.394, -11.637], [2.075, 4.371, -11.721], [-4.294, 10.56, -11.639], [-0.383, 4.61, -10.959], [-1.185, 9.598, -10.811], [-7.504, 16.023, -10.813], [-9.637, 13.862, -10.967], [-7.132, 10.842, -10.681], [1.704, 6.849, -10.648], [-3.754, 7.866, -10.447], [-9.633, 10.375, -9.832], [-1.957, 6.163, -9.6], [0.184, 2.372, -9.447], [-5.799, 9.021, -9.017], [-3.008, 10.616, -9.37], [-6.054, 12.132, -8.762], [2.143, 4.197, -8.739], [-1.932, 8.373, -8.4], [-10.106, 12.404, -8.426], [-1.963, 4.044, -8.379], [-4.136, 8.047, -7.247], [-7.921, 8.074, -7.314], [3.96, 3.993, -7.052], [-7.98, 12.161, -7.144], [0.158, 3.988, -7.102], [0.034, 8.026, -6.991], [-8.02, 10.061, -5.774], [-8.02, 14.052, -5.63], [-4.011, 6.072, -5.676], [-4.019, 10.071, -5.756], [0.001, 1.998, -5.657], [0.002, 5.984, -5.663], [-2.007, 10.033, -4.257], [-6.02, 10.033, -4.257], [2.007, 6.02, -4.257], [-2.007, 6.02, -4.257], [-6.02, 14.047, -4.257], [2.007, 2.007, -4.257], [-6.02, 8.027, -2.838], [-6.02, 12.04, -2.838], [-2.007, 4.013, -2.838], [-2.007, 8.027, -2.838], [-10.033, 12.04, -2.838], [2.007, 4.013, -2.838], [0.0, 8.027, -1.419], [-4.013, 8.027, -1.419], [4.013, 4.013, -1.419], [0.0, 4.013, -1.419], [-4.013, 12.04, -1.419], [-8.027, 12.04, -1.419], [-4.013, 6.02, 0.0], [-4.013, 10.033, 0.0], [0.0, 2.007, 0.0], [0.0, 6.02, 0.0], [-8.027, 10.033, 0.0], [-8.027, 14.047, 0.0], [2.007, 6.02, 1.419], [-2.007, 6.02, 1.419], [-6.02, 14.047, 1.419], [2.007, 2.007, 1.419], [-2.007, 10.033, 1.419], [-6.02, 10.033, 1.419], [-2.007, 4.013, 2.838], [-2.007, 8.027, 2.838], [-10.033, 12.04, 2.838], [2.007, 4.013, 2.838], [-6.02, 8.027, 2.838], [-6.02, 12.04, 2.838], [4.013, 4.013, 4.257], [0.0, 4.013, 4.257], [-4.013, 12.04, 4.257], [-8.027, 12.04, 4.257], [0.0, 8.027, 4.257], [-4.013, 8.027, 4.257], [0.014, 1.994, 5.711], [0.013, 6.03, 5.662], [-8.091, 10.025, 5.699], [-7.967, 14.064, 5.731], [-4.029, 6.012, 5.636], [-4.04, 10.033, 5.691], [-2.027, 5.981, 7.02], [-6.008, 6.0, 7.059], [-6.082, 9.998, 7.088], [2.042, 2.012, 7.147], [-2.017, 2.019, 7.122], [-10.011, 10.017, 7.256], [-2.031, 7.976, 8.397], [-6.083, 7.968, 8.504], [1.919, 4.035, 8.575], [-1.938, 4.054, 8.531], [-9.556, 12.289, 8.8], [-6.36, 11.654, 8.869], [-0.057, 7.805, 9.78], [-11.868, 12.083, 9.885], [-9.989, 9.971, 9.886], [-3.972, 8.163, 9.835], [-4.086, 11.67, 10.047], [-0.123, 3.766, 10.216], [-7.226, 9.963, 10.652], [2.067, 5.676, 10.696], [-8.515, 13.752, 10.761], [-4.239, 5.984, 10.977], [-5.893, 7.812, 11.62], [-2.361, 4.45, 11.686], [-3.746, 9.698, 11.884], [0.332, 1.418, 12.143], [-0.481, 6.523, 12.03], [-6.783, 12.641, 12.159], [-8.905, 10.894, 12.138], [2.417, 3.613, 12.302], [-0.063, 3.971, 13.078], [-8.292, 8.274, 13.074], [-3.095, 7.052, 13.133], [-6.332, 10.193, 13.241], [-9.292, 13.197, 13.371], [-7.184, 15.118, 13.43], [-5.176, 5.119, 13.246], [-2.094, 2.04, 13.399], [-5.701, 7.644, 14.306], [-2.631, 4.594, 14.384], [-3.729, 9.674, 14.42], [-0.663, 6.56, 14.57], [-8.715, 10.64, 14.67], [0.32, 1.606, 14.772], [-6.672, 12.632, 14.744], [2.294, 3.591, 14.841], [-10.183, 12.134, 16.072], [-1.203, 3.192, 15.999], [-4.151, 6.143, 15.793], [-7.151, 9.096, 15.881], [-8.169, 14.131, 16.133], [0.803, 5.186, 16.121], [-2.182, 8.163, 15.887], [-5.13, 11.096, 16.028], [-0.688, 0.638, 17.376], [-3.728, 3.677, 17.268], [-6.645, 6.614, 17.161], [-9.639, 9.579, 17.359], [1.318, 2.64, 17.408], [-1.707, 5.699, 17.304], [-4.657, 8.611, 17.188], [-7.627, 11.587, 17.363], [-10.152, 12.094, 18.662], [-1.244, 3.209, 18.612], [-4.187, 6.155, 18.459], [-7.114, 9.076, 18.499], [-8.148, 14.114, 18.687], [0.781, 5.211, 18.69], [-2.217, 8.219, 18.59], [-5.069, 11.052, 18.645], [0.315, 1.651, 19.904], [-2.759, 4.711, 20.053], [-5.689, 7.575, 19.966], [-8.581, 10.536, 19.991], [2.344, 3.652, 19.972], [-0.74, 6.715, 20.094], [-3.674, 9.606, 20.195], [-6.592, 12.569, 20.042], [-2.269, 2.218, 21.325], [-5.241, 5.124, 21.308], [-8.118, 8.045, 21.419], [-11.141, 11.082, 21.281], [-0.21, 4.212, 21.253], [-3.214, 7.183, 21.282], [-6.114, 10.039, 21.384], [-9.143, 13.113, 21.207]]}, "structure_relaxed_in_r2scan": {"lattice_angstrom": [[4.013, 4.013, 0.0], [-12.04, 12.04, 0.0], [-0.561, -1.67, 37.235]], "species": ["Ga", "Ga", "Ga", "Ti", "Ti", "Ga", "Ti", "Ti", "Ti", "Ti", "Ga", "Ga", "Ga", "Ti", "Ti", "Ga", "Ti", "Ti", "Ti", "Ti", "Ti", "Ti", "Ti", "Ge", "Ge", "Ge", "Ge", "Ge", "Ge", "Ge", "Ti", "Ge", "Ge", "Ti", "Ge", "Ti", "Ge", "Ge", "Ge", "Ge", "Ge", "Ge", "Ge", "Ge", "Ge", "Ge", "Ge", "Ge", "Ge", "Ge", "Ge", "Ge", "Ge", "Ge", "Ge", "Ge", "Ge", "Ge", "Ge", "Ge", "Ge", "Ge", "Ge", "Ge", "Ge", "Ge", "Ge", "Ge", "Ge", "Ge", "Ge", "Ge", "Ge", "Ge", "Ge", "Ge", "Ge", "Ge", "Ge", "Ge", "Ge", "Ge", "Ge", "Ge", "Ge", "Ge", "Ge", "Ge", "Ge", "Ge", "Ge", "Ge", "Ge", "Ge", "Ge", "Ge", "Ge", "Ge", "Ge", "Ge", "Ge", "Ge", "Ge", "Ge", "Ge", "Ge", "Ge", "Ge", "Ge", "Ge", "Ge", "Ge", "Ge", "Ge", "Ge", "Ti", "Ge", "Ge", "Ge", "Ge", "Ti", "Ge", "Ge", "Ti", "Ti", "Ga", "Ge", "Ge", "Ga", "Ge", "Ge", "Ti", "Ti", "Ti", "Ti", "Ti", "Ti", "Ti", "Ti", "Ga", "Ga", "Ti", "Ti", "Ga", "Ga", "Ti", "Ti", "Ti", "Ti", "Ti", "Ti", "Ga", "Ga", "Ga", "Ga", "Ti", "Ti", "Ti", "Ti", "Ti", "Ti", "Ti", "Ti", "Ga", "Ga", "Ga", "Ga", "Ti", "Ti", "Ti", "Ti", "Ti", "Ti", "Ti", "Ti", "Ga", "Ga", "Ga", "Ga", "Ti", "Ti", "Ti", "Ti", "Ti", "Ti", "Ti", "Ti"], "cartesian_positions_angstrom": [[0.764, 3.222, -14.926], [-8.082, 12.294, -14.699], [-5.032, 9.212, -14.574], [2.735, 5.201, -14.686], [-6.112, 14.271, -14.616], [-2.235, 6.52, -14.481], [-0.208, 8.371, -14.499], [-3.148, 11.275, -14.375], [-0.415, 4.915, -13.51], [-9.537, 14.075, -13.574], [-7.604, 15.953, -13.389], [-4.59, 6.932, -13.202], [1.515, 6.891, -13.303], [-6.536, 10.88, -13.211], [-2.562, 8.955, -13.008], [-4.62, 12.976, -13.018], [-9.21, 11.587, -12.177], [0.044, 2.377, -12.196], [-2.886, 5.275, -11.928], [-7.223, 13.572, -12.012], [-0.725, 7.178, -11.781], [-6.164, 8.481, -11.692], [2.134, 4.438, -11.361], [-4.236, 10.635, -11.788], [-0.366, 4.671, -10.942], [-1.21, 9.673, -10.778], [-7.413, 16.032, -10.72], [-9.603, 13.91, -10.946], [-7.116, 10.895, -10.667], [1.672, 6.932, -10.528], [-3.755, 7.82, -10.448], [-9.545, 10.347, -9.797], [-1.987, 6.138, -9.565], [0.15, 2.395, -9.422], [-5.768, 9.041, -9.048], [-3.17, 10.555, -9.365], [-6.006, 12.121, -8.751], [2.135, 4.121, -8.693], [-1.95, 8.377, -8.434], [-10.12, 12.412, -8.393], [-1.967, 4.071, -8.294], [-4.188, 8.0, -7.255], [-7.854, 8.078, -7.287], [3.962, 3.967, -7.021], [-7.954, 12.151, -7.153], [0.161, 3.963, -7.048], [-0.007, 8.031, -6.98], [-8.023, 10.064, -5.771], [-8.02, 14.027, -5.614], [-4.011, 6.065, -5.66], [-4.011, 10.045, -5.77], [-0.001, 1.968, -5.632], [-0.006, 5.988, -5.656], [-2.007, 10.033, -4.257], [-6.02, 10.033, -4.257], [2.007, 6.02, -4.257], [-2.007, 6.02, -4.257], [-6.02, 14.047, -4.257], [2.007, 2.007, -4.257], [-6.02, 8.027, -2.838], [-6.02, 12.04, -2.838], [-2.007, 4.013, -2.838], [-2.007, 8.027, -2.838], [-10.033, 12.04, -2.838], [2.007, 4.013, -2.838], [0.0, 8.027, -1.419], [-4.013, 8.027, -1.419], [4.013, 4.013, -1.419], [0.0, 4.013, -1.419], [-4.013, 12.04, -1.419], [-8.027, 12.04, -1.419], [-4.013, 6.02, 0.0], [-4.013, 10.033, 0.0], [0.0, 2.007, 0.0], [0.0, 6.02, 0.0], [-8.027, 10.033, 0.0], [-8.027, 14.047, 0.0], [2.007, 6.02, 1.419], [-2.007, 6.02, 1.419], [-6.02, 14.047, 1.419], [2.007, 2.007, 1.419], [-2.007, 10.033, 1.419], [-6.02, 10.033, 1.419], [-2.007, 4.013, 2.838], [-2.007, 8.027, 2.838], [-10.033, 12.04, 2.838], [2.007, 4.013, 2.838], [-6.02, 8.027, 2.838], [-6.02, 12.04, 2.838], [4.013, 4.013, 4.257], [0.0, 4.013, 4.257], [-4.013, 12.04, 4.257], [-8.027, 12.04, 4.257], [0.0, 8.027, 4.257], [-4.013, 8.027, 4.257], [0.054, 1.989, 5.677], [0.024, 6.029, 5.656], [-8.072, 10.019, 5.688], [-7.953, 14.059, 5.711], [-4.036, 6.011, 5.643], [-4.024, 10.026, 5.703], [-2.021, 5.976, 7.011], [-6.0, 5.974, 7.103], [-6.068, 9.984, 7.097], [2.068, 2.007, 7.128], [-1.965, 1.988, 7.052], [-10.002, 10.0, 7.221], [-1.973, 7.936, 8.44], [-6.06, 7.954, 8.539], [1.94, 4.059, 8.542], [-1.9, 4.007, 8.46], [-9.531, 12.316, 8.821], [-6.439, 11.652, 8.842], [0.042, 7.711, 9.792], [-11.911, 12.089, 9.811], [-9.922, 9.948, 9.806], [-3.919, 8.067, 9.889], [-4.098, 11.737, 10.06], [-0.151, 4.114, 10.249], [-7.2, 10.004, 10.682], [1.957, 5.814, 10.749], [-8.501, 13.766, 10.7], [-4.356, 5.889, 11.0], [-5.841, 7.876, 11.616], [-2.48, 4.441, 11.892], [-3.706, 9.731, 11.868], [0.335, 1.426, 12.005], [-0.582, 6.512, 12.08], [-6.746, 12.72, 12.148], [-8.972, 10.914, 12.072], [2.432, 3.644, 12.271], [-0.052, 3.931, 12.949], [-8.263, 8.302, 13.108], [-3.136, 7.08, 13.16], [-6.347, 10.245, 13.245], [-9.274, 13.214, 13.33], [-7.207, 15.17, 13.45], [-5.202, 5.117, 13.321], [-2.122, 2.059, 13.437], [-5.729, 7.697, 14.3], [-2.704, 4.611, 14.533], [-3.742, 9.708, 14.42], [-0.746, 6.565, 14.611], [-8.705, 10.678, 14.636], [0.313, 1.622, 14.704], [-6.657, 12.638, 14.741], [2.247, 3.594, 14.819], [-10.168, 12.188, 16.026], [-1.151, 3.203, 15.999], [-4.228, 6.23, 15.83], [-7.174, 9.119, 15.903], [-8.164, 14.172, 16.086], [0.812, 5.223, 16.094], [-2.231, 8.203, 15.908], [-5.145, 11.111, 16.045], [-0.697, 0.654, 17.346], [-3.741, 3.704, 17.226], [-6.68, 6.65, 17.252], [-9.648, 9.618, 17.336], [1.316, 2.682, 17.362], [-1.734, 5.695, 17.252], [-4.691, 8.637, 17.262], [-7.642, 11.625, 17.356], [-10.173, 12.132, 18.602], [-1.28, 3.229, 18.59], [-4.204, 6.156, 18.468], [-7.146, 9.11, 18.546], [-8.183, 14.152, 18.641], [0.763, 5.205, 18.639], [-2.233, 8.204, 18.56], [-5.119, 11.1, 18.642], [0.337, 1.701, 19.824], [-2.767, 4.738, 20.046], [-5.659, 7.606, 19.986], [-8.615, 10.63, 19.959], [2.343, 3.698, 19.963], [-0.742, 6.709, 20.052], [-3.679, 9.642, 20.134], [-6.628, 12.634, 20.008], [-2.275, 2.225, 21.257], [-5.26, 5.123, 21.239], [-8.131, 8.098, 21.332], [-11.18, 11.133, 21.218], [-0.212, 4.208, 21.218], [-3.199, 7.214, 21.26], [-6.119, 10.087, 21.352], [-9.183, 13.188, 21.181]]}}, {"contact_face": "(0001)", "contact_strains_percent": [7.0, 2.9], "area_angstrom2": 96.6, "formula": "Ga30Ge96Ti68", "electron_barrier_eV": 0.42, "hole_barrier_eV": 0.24, "interface_energy_J_per_m2": 0.34, "depth_of_the_deepest_atom_whose_bonding_differs_from_the_bulks_angstrom": 4.2, "k_mesh": [4, 2, 1], "largest_force_eV_per_angstrom": 0.082, "relaxation_settled": true, "thickest_mixed_layer_angstrom": 1.8, "contact_atoms": 98, "contact_atoms_over_3.6_angstrom_from_the_semiconductors": 63, "structure_from_the_learned_potential": {"lattice_angstrom": [[-8.027, 0.0, 0.0], [-4.013, -12.04, 0.0], [-0.98, 2.794, 39.85]], "species": ["Ti", "Ti", "Ti", "Ti", "Ti", "Ga", "Ti", "Ti", "Ti", "Ga", "Ga", "Ti", "Ti", "Ga", "Ga", "Ge", "Ti", "Ti", "Ti", "Ti", "Ti", "Ge", "Ge", "Ge", "Ge", "Ge", "Ti", "Ti", "Ge", "Ge", "Ge", "Ge", "Ge", "Ge", "Ge", "Ge", "Ge", "Ge", "Ge", "Ge", "Ge", "Ge", "Ge", "Ge", "Ge", "Ge", "Ge", "Ge", "Ge", "Ge", "Ge", "Ge", "Ge", "Ge", "Ge", "Ge", "Ge", "Ge", "Ge", "Ge", "Ge", "Ge", "Ge", "Ge", "Ge", "Ge", "Ge", "Ge", "Ge", "Ge", "Ge", "Ge", "Ge", "Ge", "Ge", "Ge", "Ge", "Ge", "Ge", "Ge", "Ge", "Ge", "Ge", "Ge", "Ge", "Ge", "Ge", "Ge", "Ge", "Ge", "Ge", "Ge", "Ge", "Ge", "Ge", "Ge", "Ge", "Ge", "Ge", "Ge", "Ge", "Ge", "Ge", "Ge", "Ge", "Ge", "Ge", "Ge", "Ge", "Ge", "Ge", "Ge", "Ge", "Ti", "Ti", "Ge", "Ge", "Ge", "Ge", "Ti", "Ti", "Ti", "Ti", "Ge", "Ti", "Ti", "Ga", "Ga", "Ti", "Ga", "Ga", "Ga", "Ti", "Ti", "Ti", "Ti", "Ti", "Ti", "Ti", "Ti", "Ti", "Ti", "Ti", "Ti", "Ga", "Ga", "Ga", "Ga", "Ga", "Ti", "Ti", "Ti", "Ti", "Ti", "Ga", "Ga", "Ga", "Ga", "Ga", "Ti", "Ti", "Ti", "Ti", "Ti", "Ti", "Ti", "Ti", "Ti", "Ti", "Ti", "Ti", "Ti", "Ti", "Ti", "Ga", "Ga", "Ga", "Ga", "Ga", "Ti", "Ti", "Ti", "Ti", "Ti", "Ga", "Ga", "Ga", "Ga", "Ga", "Ti", "Ti", "Ti", "Ti", "Ti"], "cartesian_positions_angstrom": [[-5.392, -1.98, -15.785], [-9.441, -4.411, -15.41], [-5.436, -11.577, -15.402], [-5.451, -6.757, -15.329], [-9.47, -9.23, -15.318], [-2.52, -1.98, -14.226], [-4.158, -9.075, -14.096], [-8.161, -6.907, -14.087], [-7.874, -1.969, -14.155], [-6.872, -4.548, -14.102], [-10.897, -11.428, -14.074], [-4.145, -4.266, -14.071], [-8.172, -11.744, -14.074], [-6.836, -9.28, -13.995], [-2.816, -6.717, -13.991], [-5.441, -1.991, -13.303], [-1.416, -4.236, -12.773], [-5.446, -11.761, -12.758], [-5.494, -6.62, -12.68], [-9.493, -9.359, -12.668], [-3.508, -1.99, -11.726], [-4.002, -9.903, -11.606], [-8.048, -6.133, -11.587], [-8.553, -1.985, -11.562], [-3.822, -4.684, -11.555], [-7.844, -11.337, -11.551], [-6.402, -3.623, -11.54], [-6.398, -0.367, -11.524], [-5.927, -6.106, -10.139], [-9.924, -9.93, -10.137], [-6.04, -10.205, -10.098], [-2.039, -5.835, -10.093], [-5.249, -2.007, -9.768], [-2.244, -2.001, -9.587], [-6.137, -8.106, -8.677], [-10.154, -7.933, -8.672], [-9.989, -11.971, -8.598], [-5.974, -4.08, -8.593], [-5.926, -11.968, -8.395], [-1.912, -4.07, -8.393], [-8.125, -8.0, -7.191], [-4.114, -8.048, -7.188], [-8.003, -11.964, -7.092], [-3.987, -4.079, -7.089], [-7.927, -4.019, -7.068], [-11.941, -12.023, -7.07], [-8.015, -6.034, -5.686], [-8.0, -2.002, -5.67], [-4.03, -6.075, -5.684], [-4.024, -2.002, -5.71], [-8.043, -9.971, -5.684], [-4.002, -10.012, -5.685], [-6.02, -10.033, -4.257], [-6.02, -6.02, -4.257], [-10.033, -10.033, -4.257], [-2.007, -6.02, -4.257], [-2.007, -2.007, -4.257], [-6.02, -2.007, -4.257], [-6.02, -8.027, -2.838], [-6.02, -4.013, -2.838], [-10.033, -8.027, -2.838], [-2.007, -4.013, -2.838], [-2.007, 0.0, -2.838], [-6.02, 0.0, -2.838], [-4.013, -12.04, -1.419], [-4.013, -8.027, -1.419], [-8.027, -12.04, -1.419], [-8.027, -8.027, -1.419], [-8.027, -4.013, -1.419], [-4.013, -4.013, -1.419], [-4.013, -10.033, 0.0], [-4.013, -6.02, 0.0], [-8.027, -10.033, 0.0], [-8.027, -6.02, 0.0], [-8.027, -2.007, 0.0], [-4.013, -2.007, 0.0], [-6.02, -2.007, 1.419], [-10.033, -10.033, 1.419], [-2.007, -2.007, 1.419], [-6.02, -10.033, 1.419], [-6.02, -6.02, 1.419], [-2.007, -6.02, 1.419], [-6.02, 0.0, 2.838], [-10.033, -8.027, 2.838], [-2.007, 0.0, 2.838], [-6.02, -8.027, 2.838], [-6.02, -4.013, 2.838], [-2.007, -4.013, 2.838], [-4.013, -4.013, 4.257], [-8.027, -12.04, 4.257], [-8.027, -4.013, 4.257], [-4.013, -12.04, 4.257], [-4.013, -8.027, 4.257], [-8.027, -8.027, 4.257], [-4.076, -2.026, 5.694], [-7.985, -10.037, 5.68], [-8.025, -1.993, 5.69], [-3.971, -10.03, 5.68], [-4.079, -6.003, 5.693], [-8.026, -6.034, 5.691], [-2.049, -5.976, 7.047], [-2.046, -2.057, 7.049], [-9.988, -10.0, 7.116], [-5.975, -10.071, 7.115], [-6.064, -2.078, 7.209], [-6.066, -5.962, 7.212], [-10.088, -7.945, 8.495], [-2.065, -0.086, 8.494], [-7.255, -4.024, 8.669], [-10.139, -11.953, 8.593], [-1.72, -4.017, 8.526], [-6.128, -8.127, 8.603], [-4.032, -4.017, 9.749], [-5.805, -2.237, 9.916], [-5.8, -5.8, 9.925], [-3.964, -7.981, 10.113], [-3.973, -0.06, 10.11], [-8.312, -7.426, 10.126], [-0.29, -0.602, 10.122], [-2.56, -2.167, 10.862], [-2.563, -5.871, 10.872], [-10.344, -11.221, 11.126], [-6.327, -8.847, 11.135], [-6.96, -4.015, 11.408], [-7.723, -1.692, 12.361], [-7.722, -6.334, 12.367], [-8.945, -8.859, 12.318], [-4.932, -11.206, 12.316], [-4.12, -4.018, 12.399], [-5.006, -1.437, 12.405], [-5.006, -6.596, 12.413], [-9.378, -4.014, 12.496], [-7.632, -11.202, 12.542], [-3.617, -8.867, 12.553], [-2.389, -1.642, 13.649], [-2.393, -6.386, 13.655], [-10.361, -11.243, 13.708], [-6.349, -8.83, 13.713], [-6.506, -4.012, 13.997], [-5.059, -6.428, 15.062], [-9.128, -4.012, 15.157], [-5.058, -1.591, 15.054], [-5.062, -11.279, 15.004], [-9.079, -8.787, 15.01], [-7.776, -6.408, 15.078], [-3.788, -4.011, 15.086], [-7.774, -1.615, 15.065], [-7.753, -11.201, 15.129], [-3.742, -8.858, 15.142], [-6.409, -8.818, 16.402], [-2.408, -6.424, 16.415], [-6.421, -4.012, 16.469], [-2.404, -1.593, 16.404], [-10.419, -11.229, 16.407], [-5.056, -6.41, 17.749], [-9.064, -4.006, 17.794], [-5.052, -1.595, 17.734], [-5.049, -11.214, 17.694], [-9.065, -8.831, 17.708], [-7.773, -6.431, 17.768], [-3.72, -4.004, 17.767], [-7.772, -1.582, 17.741], [-7.742, -11.236, 17.755], [-3.739, -8.804, 17.777], [-6.417, -8.809, 19.065], [-2.4, -6.406, 19.094], [-6.413, -4.008, 19.063], [-2.402, -1.608, 19.078], [-10.431, -11.234, 19.081], [-5.074, -6.415, 20.428], [-9.09, -4.005, 20.449], [-5.064, -1.624, 20.398], [-5.106, -11.227, 20.355], [-9.077, -8.791, 20.381], [-7.771, -6.397, 20.443], [-3.758, -4.02, 20.444], [-7.777, -1.602, 20.402], [-7.781, -11.228, 20.382], [-3.763, -8.814, 20.424], [-6.413, -8.795, 21.754], [-2.407, -6.412, 21.766], [-6.417, -4.002, 21.756], [-2.398, -1.611, 21.759], [-10.428, -11.223, 21.642], [-5.077, -6.393, 23.1], [-9.089, -4.01, 23.109], [-5.034, -1.601, 23.076], [-5.027, -11.223, 23.02], [-9.053, -8.803, 23.072], [-7.779, -6.392, 23.123], [-3.766, -4.01, 23.122], [-7.747, -1.61, 23.067], [-7.713, -11.219, 23.01], [-3.741, -8.796, 23.092]]}, "structure_relaxed_in_r2scan": {"lattice_angstrom": [[-8.027, 0.0, 0.0], [-4.013, -12.04, 0.0], [-0.945, 2.804, 39.849]], "species": ["Ti", "Ti", "Ti", "Ti", "Ti", "Ga", "Ti", "Ti", "Ti", "Ga", "Ga", "Ti", "Ti", "Ga", "Ga", "Ge", "Ti", "Ti", "Ti", "Ti", "Ti", "Ge", "Ge", "Ge", "Ge", "Ge", "Ti", "Ti", "Ge", "Ge", "Ge", "Ge", "Ge", "Ge", "Ge", "Ge", "Ge", "Ge", "Ge", "Ge", "Ge", "Ge", "Ge", "Ge", "Ge", "Ge", "Ge", "Ge", "Ge", "Ge", "Ge", "Ge", "Ge", "Ge", "Ge", "Ge", "Ge", "Ge", "Ge", "Ge", "Ge", "Ge", "Ge", "Ge", "Ge", "Ge", "Ge", "Ge", "Ge", "Ge", "Ge", "Ge", "Ge", "Ge", "Ge", "Ge", "Ge", "Ge", "Ge", "Ge", "Ge", "Ge", "Ge", "Ge", "Ge", "Ge", "Ge", "Ge", "Ge", "Ge", "Ge", "Ge", "Ge", "Ge", "Ge", "Ge", "Ge", "Ge", "Ge", "Ge", "Ge", "Ge", "Ge", "Ge", "Ge", "Ge", "Ge", "Ge", "Ge", "Ge", "Ge", "Ge", "Ge", "Ti", "Ti", "Ge", "Ge", "Ge", "Ge", "Ti", "Ti", "Ti", "Ti", "Ge", "Ti", "Ti", "Ga", "Ga", "Ti", "Ga", "Ga", "Ga", "Ti", "Ti", "Ti", "Ti", "Ti", "Ti", "Ti", "Ti", "Ti", "Ti", "Ti", "Ti", "Ga", "Ga", "Ga", "Ga", "Ga", "Ti", "Ti", "Ti", "Ti", "Ti", "Ga", "Ga", "Ga", "Ga", "Ga", "Ti", "Ti", "Ti", "Ti", "Ti", "Ti", "Ti", "Ti", "Ti", "Ti", "Ti", "Ti", "Ti", "Ti", "Ti", "Ga", "Ga", "Ga", "Ga", "Ga", "Ti", "Ti", "Ti", "Ti", "Ti", "Ga", "Ga", "Ga", "Ga", "Ga", "Ti", "Ti", "Ti", "Ti", "Ti"], "cartesian_positions_angstrom": [[-5.412, -1.998, -15.764], [-9.47, -4.419, -15.402], [-5.452, -11.612, -15.404], [-5.468, -6.759, -15.293], [-9.478, -9.271, -15.295], [-2.57, -1.991, -14.206], [-4.189, -9.109, -14.107], [-8.205, -6.912, -14.107], [-7.953, -1.992, -14.099], [-6.919, -4.559, -14.079], [-10.934, -11.466, -14.07], [-4.193, -4.271, -14.039], [-8.209, -11.751, -14.04], [-6.87, -9.316, -13.968], [-2.86, -6.702, -13.971], [-5.512, -1.993, -13.272], [-1.446, -4.244, -12.747], [-5.461, -11.774, -12.742], [-5.513, -6.658, -12.694], [-9.52, -9.372, -12.693], [-3.591, -1.997, -11.705], [-4.018, -9.868, -11.61], [-8.04, -6.158, -11.605], [-8.525, -1.99, -11.493], [-3.853, -4.729, -11.53], [-7.865, -11.308, -11.525], [-6.432, -3.655, -11.514], [-6.425, -0.337, -11.509], [-5.912, -6.113, -10.15], [-9.92, -9.93, -10.148], [-6.026, -10.208, -10.086], [-2.02, -5.837, -10.086], [-5.289, -2.005, -9.777], [-2.196, -2.003, -9.613], [-6.084, -8.105, -8.655], [-10.098, -7.94, -8.652], [-10.022, -11.977, -8.589], [-6.01, -4.072, -8.589], [-5.939, -11.983, -8.394], [-1.928, -4.063, -8.393], [-8.079, -8.001, -7.18], [-4.067, -8.048, -7.179], [-8.02, -11.976, -7.1], [-4.009, -4.071, -7.1], [-7.952, -4.022, -7.053], [-11.964, -12.027, -7.052], [-8.013, -6.038, -5.681], [-8.001, -2.005, -5.663], [-4.028, -6.061, -5.686], [-4.03, -2.005, -5.712], [-8.041, -9.988, -5.686], [-3.999, -10.012, -5.68], [-6.02, -10.033, -4.257], [-6.02, -6.02, -4.257], [-10.033, -10.033, -4.257], [-2.007, -6.02, -4.257], [-2.007, -2.007, -4.257], [-6.02, -2.007, -4.257], [-6.02, -8.027, -2.838], [-6.02, -4.013, -2.838], [-10.033, -8.027, -2.838], [-2.007, -4.013, -2.838], [-2.007, 0.0, -2.838], [-6.02, 0.0, -2.838], [-4.013, -12.04, -1.419], [-4.013, -8.027, -1.419], [-8.027, -12.04, -1.419], [-8.027, -8.027, -1.419], [-8.027, -4.013, -1.419], [-4.013, -4.013, -1.419], [-4.013, -10.033, 0.0], [-4.013, -6.02, 0.0], [-8.027, -10.033, 0.0], [-8.027, -6.02, 0.0], [-8.027, -2.007, 0.0], [-4.013, -2.007, 0.0], [-6.02, -2.007, 1.419], [-10.033, -10.033, 1.419], [-2.007, -2.007, 1.419], [-6.02, -10.033, 1.419], [-6.02, -6.02, 1.419], [-2.007, -6.02, 1.419], [-6.02, 0.0, 2.838], [-10.033, -8.027, 2.838], [-2.007, 0.0, 2.838], [-6.02, -8.027, 2.838], [-6.02, -4.013, 2.838], [-2.007, -4.013, 2.838], [-4.013, -4.013, 4.257], [-8.027, -12.04, 4.257], [-8.027, -4.013, 4.257], [-4.013, -12.04, 4.257], [-4.013, -8.027, 4.257], [-8.027, -8.027, 4.257], [-4.074, -2.021, 5.689], [-8.012, -10.037, 5.682], [-8.052, -1.984, 5.676], [-3.999, -10.029, 5.683], [-4.076, -6.005, 5.69], [-8.054, -6.043, 5.675], [-2.052, -5.942, 7.059], [-2.05, -2.087, 7.058], [-10.017, -9.982, 7.119], [-6.004, -10.084, 7.121], [-6.084, -2.026, 7.164], [-6.087, -6.0, 7.165], [-10.066, -7.914, 8.514], [-2.038, -0.115, 8.513], [-7.086, -4.012, 8.478], [-10.133, -11.94, 8.606], [-1.587, -4.014, 8.565], [-6.115, -8.126, 8.608], [-4.027, -4.014, 9.686], [-5.794, -2.254, 9.945], [-5.795, -5.771, 9.949], [-3.964, -7.994, 10.125], [-3.965, -0.03, 10.122], [-8.254, -7.34, 10.099], [-0.22, -0.687, 10.092], [-2.598, -2.173, 10.791], [-2.598, -5.852, 10.8], [-10.336, -11.223, 11.133], [-6.325, -8.834, 11.138], [-6.99, -4.012, 11.411], [-7.668, -1.699, 12.342], [-7.674, -6.322, 12.345], [-8.914, -8.851, 12.314], [-4.9, -11.213, 12.309], [-4.157, -4.008, 12.357], [-4.962, -1.416, 12.39], [-4.965, -6.6, 12.398], [-9.42, -4.01, 12.493], [-7.588, -11.184, 12.534], [-3.579, -8.876, 12.541], [-2.382, -1.614, 13.67], [-2.383, -6.402, 13.678], [-10.365, -11.26, 13.683], [-6.353, -8.791, 13.688], [-6.466, -4.011, 14.002], [-5.05, -6.414, 15.066], [-9.106, -4.008, 15.174], [-5.047, -1.602, 15.061], [-5.04, -11.274, 15.013], [-9.054, -8.774, 15.019], [-7.761, -6.4, 15.056], [-3.765, -4.008, 15.055], [-7.761, -1.616, 15.047], [-7.744, -11.211, 15.118], [-3.734, -8.839, 15.13], [-6.409, -8.83, 16.422], [-2.408, -6.426, 16.39], [-6.41, -4.014, 16.406], [-2.406, -1.588, 16.391], [-10.409, -11.232, 16.45], [-5.054, -6.414, 17.749], [-9.066, -4.014, 17.789], [-5.053, -1.588, 17.744], [-5.035, -11.218, 17.706], [-9.058, -8.84, 17.719], [-7.769, -6.443, 17.75], [-3.74, -4.005, 17.745], [-7.774, -1.582, 17.733], [-7.725, -11.239, 17.749], [-3.732, -8.808, 17.77], [-6.407, -8.814, 19.059], [-2.397, -6.404, 19.113], [-6.413, -4.014, 19.128], [-2.388, -1.611, 19.093], [-10.433, -11.223, 19.017], [-5.063, -6.407, 20.421], [-9.084, -4.007, 20.439], [-5.046, -1.629, 20.411], [-5.06, -11.225, 20.379], [-9.067, -8.787, 20.4], [-7.766, -6.396, 20.442], [-3.756, -4.018, 20.439], [-7.763, -1.612, 20.403], [-7.766, -11.228, 20.381], [-3.751, -8.802, 20.42], [-6.392, -8.802, 21.762], [-2.393, -6.41, 21.74], [-6.408, -4.0, 21.716], [-2.377, -1.62, 21.752], [-10.454, -11.207, 21.699], [-5.066, -6.404, 23.094], [-9.08, -4.019, 23.102], [-5.037, -1.595, 23.102], [-5.028, -11.228, 23.059], [-9.052, -8.823, 23.101], [-7.775, -6.424, 23.137], [-3.764, -4.002, 23.136], [-7.747, -1.61, 23.07], [-7.717, -11.226, 22.989], [-3.734, -8.81, 23.078]]}}, {"contact_face": "(10-11)", "contact_strains_percent": [-5.4, -6.0], "area_angstrom2": 80.5, "formula": "Ga24Ge79Ti60", "electron_barrier_eV": 0.45, "hole_barrier_eV": 0.2, "interface_energy_J_per_m2": 0.23, "depth_of_the_deepest_atom_whose_bonding_differs_from_the_bulks_angstrom": 5.7, "k_mesh": [4, 4, 1], "largest_force_eV_per_angstrom": 0.101, "relaxation_settled": true, "thickest_mixed_layer_angstrom": 3.0, "contact_atoms": 84, "contact_atoms_over_3.6_angstrom_from_the_semiconductors": 49, "structure_from_the_learned_potential": {"lattice_angstrom": [[4.013, 8.027, 0.0], [-8.027, 4.013, 0.0], [2.475, -4.872, 37.473]], "species": ["Ga", "Ga", "Ti", "Ga", "Ti", "Ti", "Ga", "Ga", "Ga", "Ge", "Ti", "Ti", "Ti", "Ti", "Ti", "Ti", "Ti", "Ti", "Ge", "Ge", "Ge", "Ge", "Ge", "Ge", "Ti", "Ge", "Ge", "Ti", "Ge", "Ge", "Ge", "Ge", "Ge", "Ge", "Ge", "Ge", "Ge", "Ge", "Ge", "Ge", "Ge", "Ge", "Ge", "Ge", "Ge", "Ge", "Ge", "Ge", "Ge", "Ge", "Ge", "Ge", "Ge", "Ge", "Ge", "Ge", "Ge", "Ge", "Ge", "Ge", "Ge", "Ge", "Ge", "Ge", "Ge", "Ge", "Ge", "Ge", "Ge", "Ge", "Ge", "Ge", "Ge", "Ge", "Ge", "Ge", "Ge", "Ge", "Ge", "Ge", "Ge", "Ge", "Ge", "Ge", "Ge", "Ge", "Ge", "Ge", "Ge", "Ge", "Ti", "Ti", "Ge", "Ge", "Ge", "Ge", "Ge", "Ge", "Ge", "Ge", "Ti", "Ti", "Ti", "Ti", "Ti", "Ti", "Ti", "Ti", "Ti", "Ga", "Ga", "Ga", "Ti", "Ti", "Ti", "Ga", "Ga", "Ga", "Ti", "Ti", "Ti", "Ti", "Ti", "Ti", "Ti", "Ti", "Ti", "Ga", "Ga", "Ga", "Ti", "Ti", "Ti", "Ga", "Ga", "Ga", "Ti", "Ti", "Ti", "Ti", "Ti", "Ti", "Ti", "Ti", "Ti", "Ga", "Ga", "Ga", "Ti", "Ti", "Ti", "Ga", "Ga", "Ga", "Ti", "Ti", "Ti", "Ti", "Ti", "Ti", "Ti", "Ti", "Ti"], "cartesian_positions_angstrom": [[-1.432, 2.498, -14.596], [-4.148, 10.325, -14.534], [1.482, 7.816, -14.566], [-2.897, 6.4, -14.337], [-3.842, 3.823, -14.276], [-5.211, 7.876, -14.236], [-6.125, 5.374, -14.192], [-0.825, 9.339, -14.178], [0.498, 5.184, -14.156], [-0.432, 0.467, -13.043], [-0.671, 7.096, -12.823], [-1.835, 4.468, -12.728], [-2.287, 11.202, -12.698], [-3.129, 8.534, -12.66], [0.464, 2.875, -12.39], [-2.621, 1.462, -12.405], [-4.39, 5.876, -12.176], [2.186, 6.46, -12.255], [-5.381, 8.095, -11.612], [-3.949, 3.544, -11.549], [-0.991, 9.26, -11.414], [0.001, 5.225, -11.05], [-2.318, 6.271, -10.418], [-1.585, 2.759, -10.412], [-0.465, 0.45, -10.399], [-3.276, 10.152, -10.357], [-6.221, 6.0, -10.122], [0.324, 7.613, -10.059], [2.309, 6.008, -9.581], [-2.091, 8.32, -8.883], [-6.141, 3.897, -8.704], [-1.998, 4.366, -8.631], [-5.982, 7.855, -8.423], [2.066, 8.246, -8.261], [-4.052, 3.996, -7.268], [-0.116, 8.043, -7.148], [-0.028, 4.081, -7.11], [-3.912, 7.949, -7.122], [-7.928, 4.031, -6.975], [-0.014, 10.066, -5.731], [-4.003, 5.948, -5.709], [-4.007, 9.967, -5.674], [0.001, 2.08, -5.657], [0.0, 6.054, -5.671], [2.007, 6.02, -4.257], [-2.007, 2.007, -4.257], [-2.007, 6.02, -4.257], [-2.007, 10.033, -4.257], [-6.02, 6.02, -4.257], [2.007, 8.027, -2.838], [-2.007, 4.013, -2.838], [-2.007, 8.027, -2.838], [-6.02, 4.013, -2.838], [-6.02, 8.027, -2.838], [-4.013, 8.027, -1.419], [0.0, 0.0, -1.419], [0.0, 4.013, -1.419], [0.0, 8.027, -1.419], [-4.013, 4.013, -1.419], [-4.013, 10.033, 0.0], [0.0, 2.007, 0.0], [0.0, 6.02, 0.0], [0.0, 10.033, 0.0], [-4.013, 6.02, 0.0], [-2.007, 6.02, 1.419], [-2.007, 10.033, 1.419], [-6.02, 6.02, 1.419], [2.007, 6.02, 1.419], [-2.007, 2.007, 1.419], [-2.007, 8.027, 2.838], [-6.02, 4.013, 2.838], [-6.02, 8.027, 2.838], [2.007, 8.027, 2.838], [-2.007, 4.013, 2.838], [0.0, 4.013, 4.257], [0.0, 8.027, 4.257], [-4.013, 4.013, 4.257], [-4.013, 8.027, 4.257], [0.0, 0.0, 4.257], [0.053, 6.047, 5.646], [0.038, 10.036, 5.72], [-4.009, 5.995, 5.74], [-4.039, 9.985, 5.723], [0.066, 2.042, 5.706], [-1.947, 2.659, 7.04], [-2.007, 9.412, 7.026], [-1.797, 6.856, 7.063], [1.962, 5.927, 7.2], [-6.008, 6.149, 7.356], [2.022, 8.291, 8.122], [-3.163, 4.96, 8.106], [0.115, 1.688, 9.232], [1.61, 4.148, 9.162], [-5.401, 4.508, 9.38], [-0.024, 8.342, 9.446], [-1.022, 5.842, 9.509], [-2.351, 9.832, 9.445], [-2.202, 3.12, 9.861], [3.273, 7.135, 10.052], [-3.784, 7.135, 9.362], [-3.24, 5.191, 11.024], [-4.431, 8.883, 11.023], [1.997, 9.007, 11.096], [0.939, 6.352, 11.234], [-5.795, 6.444, 11.33], [-0.429, 10.458, 11.214], [-0.124, 3.826, 11.259], [-2.776, 11.883, 11.465], [-1.631, 7.838, 11.376], [-0.099, 1.666, 12.78], [-1.343, 5.644, 12.845], [-2.72, 9.66, 12.896], [-3.748, 7.074, 13.072], [2.924, 7.062, 12.896], [-2.449, 3.11, 12.901], [1.893, 4.519, 13.092], [-4.778, 4.516, 13.123], [0.456, 8.495, 13.107], [-0.717, 10.35, 14.452], [-6.109, 6.305, 14.41], [0.649, 6.315, 14.462], [-3.165, 11.774, 14.655], [-0.468, 3.715, 14.657], [-1.804, 7.731, 14.71], [-4.238, 9.186, 14.923], [2.424, 9.161, 14.838], [-2.856, 5.122, 14.904], [2.516, 6.974, 16.185], [-2.83, 2.926, 16.183], [-4.162, 6.945, 16.153], [0.141, 8.393, 16.372], [-5.206, 4.387, 16.349], [1.493, 4.368, 16.353], [-2.206, 9.837, 16.546], [0.449, 1.802, 16.526], [-0.859, 5.831, 16.551], [-3.511, 11.621, 17.805], [-0.829, 3.618, 17.797], [-2.174, 7.618, 17.841], [2.108, 9.051, 18.024], [-3.232, 5.04, 18.046], [-4.564, 9.04, 18.053], [1.059, 6.447, 18.284], [-0.298, 10.486, 18.284], [-5.628, 6.469, 18.264], [-0.221, 8.262, 19.545], [-5.617, 4.247, 19.539], [1.082, 4.24, 19.555], [-2.609, 9.702, 19.793], [0.068, 1.687, 19.657], [-1.263, 5.682, 19.771], [3.036, 7.15, 19.895], [-2.284, 3.112, 19.879], [-3.642, 7.114, 19.956], [1.79, 8.962, 21.201], [-3.605, 4.851, 21.182], [-4.957, 8.955, 21.174], [-0.655, 10.366, 21.418], [-6.02, 6.329, 21.476], [0.698, 6.338, 21.477], [-1.653, 7.752, 21.646], [-3.156, 11.896, 21.638], [-0.387, 3.66, 21.679]]}, "structure_relaxed_in_r2scan": {"lattice_angstrom": [[4.013, 8.027, 0.0], [-8.027, 4.013, 0.0], [2.516, -4.844, 37.456]], "species": ["Ga", "Ga", "Ti", "Ga", "Ti", "Ti", "Ga", "Ga", "Ga", "Ge", "Ti", "Ti", "Ti", "Ti", "Ti", "Ti", "Ti", "Ti", "Ge", "Ge", "Ge", "Ge", "Ge", "Ge", "Ti", "Ge", "Ge", "Ti", "Ge", "Ge", "Ge", "Ge", "Ge", "Ge", "Ge", "Ge", "Ge", "Ge", "Ge", "Ge", "Ge", "Ge", "Ge", "Ge", "Ge", "Ge", "Ge", "Ge", "Ge", "Ge", "Ge", "Ge", "Ge", "Ge", "Ge", "Ge", "Ge", "Ge", "Ge", "Ge", "Ge", "Ge", "Ge", "Ge", "Ge", "Ge", "Ge", "Ge", "Ge", "Ge", "Ge", "Ge", "Ge", "Ge", "Ge", "Ge", "Ge", "Ge", "Ge", "Ge", "Ge", "Ge", "Ge", "Ge", "Ge", "Ge", "Ge", "Ge", "Ge", "Ge", "Ti", "Ti", "Ge", "Ge", "Ge", "Ge", "Ge", "Ge", "Ge", "Ge", "Ti", "Ti", "Ti", "Ti", "Ti", "Ti", "Ti", "Ti", "Ti", "Ga", "Ga", "Ga", "Ti", "Ti", "Ti", "Ga", "Ga", "Ga", "Ti", "Ti", "Ti", "Ti", "Ti", "Ti", "Ti", "Ti", "Ti", "Ga", "Ga", "Ga", "Ti", "Ti", "Ti", "Ga", "Ga", "Ga", "Ti", "Ti", "Ti", "Ti", "Ti", "Ti", "Ti", "Ti", "Ti", "Ga", "Ga", "Ga", "Ti", "Ti", "Ti", "Ga", "Ga", "Ga", "Ti", "Ti", "Ti", "Ti", "Ti", "Ti", "Ti", "Ti", "Ti"], "cartesian_positions_angstrom": [[-1.428, 2.562, -14.617], [-4.061, 10.29, -14.546], [1.504, 7.809, -14.598], [-2.894, 6.408, -14.274], [-3.846, 3.849, -14.277], [-5.2, 7.873, -14.226], [-6.132, 5.366, -14.138], [-0.882, 9.36, -14.161], [0.498, 5.156, -14.141], [-0.41, 0.472, -13.039], [-0.622, 7.111, -12.81], [-1.847, 4.485, -12.697], [-2.291, 11.235, -12.576], [-3.123, 8.504, -12.587], [0.447, 2.874, -12.366], [-2.594, 1.477, -12.426], [-4.387, 5.869, -12.13], [2.246, 6.445, -12.278], [-5.389, 8.091, -11.576], [-3.932, 3.533, -11.51], [-0.961, 9.28, -11.411], [0.061, 5.258, -11.054], [-2.284, 6.283, -10.386], [-1.585, 2.72, -10.41], [-0.499, 0.407, -10.353], [-3.291, 10.102, -10.273], [-6.251, 6.022, -10.11], [0.393, 7.683, -10.041], [2.273, 6.016, -9.559], [-2.06, 8.308, -8.845], [-6.142, 3.943, -8.69], [-2.003, 4.349, -8.647], [-5.986, 7.859, -8.406], [2.07, 8.332, -8.199], [-4.038, 3.979, -7.253], [-0.098, 8.027, -7.115], [-0.039, 4.069, -7.108], [-3.908, 7.952, -7.118], [-7.911, 4.023, -6.961], [-0.018, 10.053, -5.718], [-4.004, 5.951, -5.708], [-4.006, 9.964, -5.67], [-0.004, 2.071, -5.65], [0.0, 6.029, -5.662], [2.007, 6.02, -4.257], [-2.007, 2.007, -4.257], [-2.007, 6.02, -4.257], [-2.007, 10.033, -4.257], [-6.02, 6.02, -4.257], [2.007, 8.027, -2.838], [-2.007, 4.013, -2.838], [-2.007, 8.027, -2.838], [-6.02, 4.013, -2.838], [-6.02, 8.027, -2.838], [-4.013, 8.027, -1.419], [0.0, 0.0, -1.419], [0.0, 4.013, -1.419], [0.0, 8.027, -1.419], [-4.013, 4.013, -1.419], [-4.013, 10.033, 0.0], [0.0, 2.007, 0.0], [0.0, 6.02, 0.0], [0.0, 10.033, 0.0], [-4.013, 6.02, 0.0], [-2.007, 6.02, 1.419], [-2.007, 10.033, 1.419], [-6.02, 6.02, 1.419], [2.007, 6.02, 1.419], [-2.007, 2.007, 1.419], [-2.007, 8.027, 2.838], [-6.02, 4.013, 2.838], [-6.02, 8.027, 2.838], [2.007, 8.027, 2.838], [-2.007, 4.013, 2.838], [0.0, 4.013, 4.257], [0.0, 8.027, 4.257], [-4.013, 4.013, 4.257], [-4.013, 8.027, 4.257], [0.0, 0.0, 4.257], [0.013, 6.043, 5.648], [0.059, 10.036, 5.737], [-3.98, 6.01, 5.689], [-4.058, 9.982, 5.718], [0.077, 2.026, 5.736], [-1.937, 2.853, 7.023], [-2.015, 9.418, 6.999], [-1.846, 6.873, 7.04], [1.932, 5.908, 7.182], [-5.949, 6.116, 7.344], [2.009, 8.279, 8.049], [-3.278, 4.979, 8.062], [0.048, 1.7, 9.021], [1.547, 4.174, 9.106], [-5.453, 4.496, 9.366], [-0.002, 8.391, 9.424], [-1.1, 5.87, 9.46], [-2.402, 9.821, 9.416], [-2.225, 3.1, 9.732], [3.237, 7.141, 9.976], [-3.829, 7.125, 9.41], [-3.226, 5.142, 11.005], [-4.498, 8.938, 11.022], [2.042, 9.038, 11.07], [0.939, 6.361, 11.166], [-5.781, 6.452, 11.331], [-0.426, 10.484, 11.18], [-0.172, 3.837, 11.166], [-2.843, 11.886, 11.407], [-1.682, 7.835, 11.292], [-0.075, 1.705, 12.76], [-1.325, 5.66, 12.802], [-2.72, 9.673, 12.849], [-3.778, 7.087, 12.996], [2.895, 7.091, 12.862], [-2.462, 3.107, 12.86], [1.839, 4.533, 13.063], [-4.809, 4.512, 13.094], [0.453, 8.498, 13.056], [-0.709, 10.347, 14.441], [-6.092, 6.323, 14.431], [0.654, 6.348, 14.481], [-3.145, 11.784, 14.647], [-0.456, 3.746, 14.67], [-1.791, 7.741, 14.66], [-4.24, 9.207, 14.862], [2.441, 9.18, 14.79], [-2.841, 5.134, 14.848], [2.545, 6.999, 16.164], [-2.808, 2.944, 16.148], [-4.125, 6.971, 16.116], [0.152, 8.414, 16.365], [-5.191, 4.386, 16.322], [1.498, 4.39, 16.345], [-2.214, 9.828, 16.52], [0.452, 1.802, 16.541], [-0.882, 5.862, 16.547], [-3.482, 11.611, 17.818], [-0.819, 3.65, 17.789], [-2.175, 7.642, 17.874], [2.136, 9.068, 18.01], [-3.213, 5.053, 18.034], [-4.557, 9.06, 18.042], [1.068, 6.471, 18.247], [-0.288, 10.5, 18.243], [-5.577, 6.489, 18.218], [-0.196, 8.287, 19.538], [-5.577, 4.279, 19.513], [1.127, 4.254, 19.513], [-2.586, 9.724, 19.807], [0.064, 1.696, 19.585], [-1.239, 5.695, 19.782], [3.042, 7.172, 19.894], [-2.274, 3.11, 19.85], [-3.639, 7.126, 19.981], [1.818, 8.992, 21.225], [-3.572, 4.828, 21.172], [-4.96, 8.991, 21.177], [-0.631, 10.39, 21.384], [-5.965, 6.357, 21.541], [0.719, 6.358, 21.421], [-1.617, 7.789, 21.657], [-3.151, 11.995, 21.593], [-0.349, 3.587, 21.594]]}}], "notes_on_the_results": {"notes": ["in all of its cells the two crystals have mixed, so the interface isn't abrupt: the barrier there is that of the mixed layer found, and not of the contact's own crystal and face, and the interface energy includes the heat of that reaction, as far as this thin cell and short search let it go", "the search could add or remove atoms at the chemical potentials given, as if from a reservoir, and the interface energy includes what that gained; had the two crystals been their only source, with pure elements left over, the same cells would give 0.70 J/m², or less if those elements reacted in turn"]}, "run_times": ["structure search with the learned potential PET-MAD, 4 runs (163 to 194 atoms): 679 to 998 s each on 16 vCPUs (AMD EPYC, Intel Xeon).", "r²SCAN relaxation in our DFT code, 2 runs (163 to 180 atoms): 286 to 296 s each on 16 vCPUs (Intel Xeon).", "r²SCAN single point in our DFT code (180 atoms): 762 s on 60 vCPUs (AMD EPYC).", "r²SCAN relaxation in our DFT code, 2 runs (187 to 194 atoms): 192 to 406 s each on 60 vCPUs (AMD EPYC, Intel Xeon).", "r²SCAN single point in our DFT code, 3 runs (163 to 194 atoms): 148 to 320 s each on 60 vCPUs (AMD EPYC)."]}